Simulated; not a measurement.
{"formula": "C2H6N4O4PRb", "space_group": "Fdd2", "property": "orbital make-up of the electronic states", "method": {"name": "r²SCAN+rVV10, with Löwdin's projections of the states", "program": "our DFT code", "known_error": "In our tests on 61 crystals, our DFT code and VASP agreed within 0.05 eV on a centre and 1 point on a share nine times in ten, but another choice of orbitals often changes a share by 10 to 60% of itself, and typically moves a centre by 0.1 eV, or by 0.3 for an early metal's d and 0.7 for a metal's p."}, "notes": ["Our DFT code projects the states on free atoms' orbitals, made orthogonal by Löwdin's method, and our own script averages over energy, so counts and shares are approximate.", "A shell's centre is the mean energy of the middle 80% of its filled states, over all its element's atoms, and its marks are the means around their 10% and 90% points. Its count includes its share of the bonds, so a formally empty shell has one too.", "What a shell has below the lowest energy that is counted, as in the 2s bands of N, O and F, is left out, so its count can be short.", "Energies are from the valence-band top, and states are counted down to −12 eV, or −17 for Rb 4p. A shell may have gaps between its marks, so its centre is a mean and needn't be a level. Weight in a distant band can pull a mark far out, and the centre too.", "The shares of the highest filled and the lowest empty state are means over any states that are degenerate with them. Those within 0.3 eV can differ, since a flatter band nearby can outweigh that state.", "The rest of the states lies in shells that aren't named, such as most elements' outer s, or in no orbital, as between the atoms. Most metals' empty p shells aren't projected on, so their neighbours' counts and shares take in part of that weight.", "These states are calculated without spin–orbit coupling, which would split Rb 4p.", "The remaining notes are on the crystal's structure and ground state.", "The gap in r²SCAN+rVV10 is typically 20 to 30% too narrow, by our tests."], "structure": {"cell": {"a": 10.609, "b": 12.538, "c": 11.061}, "sites": [["Rb", "8a", 0, 0, -0.0008], ["C", "16b", 0.0845, 0.1375, 0.7157], ["P", "8a", 0, 0, 0.3196], ["O", "16b", 0.0129, 0.3608, 0.2801], ["O", "16b", 0.0295, 0.1008, 0.253], ["N", "16b", 0.0984, 0.2978, 0.9512], ["N", "16b", 0.1247, 0.229, 0.6607], ["H", "16b", 0.0312, 0.2929, 0.8866], ["H", "16b", 0.0715, 0.2941, 0.6839], ["H", "16b", 0.1113, 0.4792, 0.2317]], "relaxed_in": "r²SCAN+rVV10", "starting_structure": "a calculated one from the Materials Project"}, "values": {"filled_shells": {"Rb 4p": {"electrons_per_atom": 6.0, "centre_eV": -8.34, "lower_mark_eV": -8.5, "upper_mark_eV": -7.8}, "C 2p": {"electrons_per_atom": 1.7, "centre_eV": -5.75, "lower_mark_eV": -8.9, "upper_mark_eV": -4.2}, "P 3p": {"electrons_per_atom": 1.3, "centre_eV": -5.82, "lower_mark_eV": -9.7, "upper_mark_eV": -2.2}, "O 2p": {"electrons_per_atom": 4.9, "centre_eV": -2.32, "lower_mark_eV": -5.7, "upper_mark_eV": -0.5}, "N 2p": {"electrons_per_atom": 4.2, "centre_eV": -4.72, "lower_mark_eV": -9.4, "upper_mark_eV": -0.3}, "H 1s": {"electrons_per_atom": 0.5, "centre_eV": -7.2, "lower_mark_eV": -9.6, "upper_mark_eV": -4.6}}, "shares_within_0.3_eV_of_the_valence_band_top_percent": {"N 2p": 77, "O 2p": 21, "the rest": 1}, "shares_within_0.3_eV_of_the_conduction_band_bottom_percent": {"C 2p": 43, "N 2p": 16, "O 2p": 16, "P 3p": 5, "H 1s": 3, "the rest": 17}, "shares_of_the_highest_filled_state_percent": {"N 2p": 80, "O 2p": 18, "the rest": 1}, "shares_of_the_lowest_empty_state_percent": {"C 2p": 40, "N 2p": 14, "O 2p": 14, "P 3p": 6, "H 1s": 5, "the rest": 21}}, "ground_state": {"method": "r²SCAN+rVV10", "program": "our DFT code", "energy_above_hull_meV_per_atom": 21, "magnetic_order": "none"}, "notes_on_the_results": {"notes": ["The highest energy at which Rb 4p holds most of the states is −8.16 eV, and the next band begins 0.15 eV above that."]}, "run_times": {"this_property": ["Our DFT code, r²SCAN+rVV10 single point with density of states (36 atoms, 4×4×4 k-mesh, 9×9×9 k-mesh for the density of states): 63 s on 16 vCPUs (AMD EPYC)."]}}